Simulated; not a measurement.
{"material": "amorphous SiO₂/largely crystalline HfO₂ with an oxide layer of 75% Al and 25% Ho", "family": "dipole layers between amorphous silica and largely crystalline hafnia", "design": {"dopant": "Al", "codopant": "Ho", "share": 25}, "added_cations_1e14_per_cm2": {"Al": 5.44, "Ho": 1.81}, "method": "Learned potentials made this structure. NEP89 quenched the two films, and PET-MAD relaxed them, and then, with every mass set to 25 u, melted the middle of the stack at 5000 K, held it at 3200 K for 4.5 ps, cooled it to 1400 K in 9 ps and then to 100 K, and relaxed it. r²SCAN in our DFT code at 500 eV (PAW, Γ point, dipole correction) then relaxed it for up to 12 steps, towards 0.12 eV/Å. Atoms tagged 0 stayed where the potentials put them, and those tagged 2 moved as one body. The undoped stacks' and crystalline oxides' values were calculated beforehand in our DFT code, with the same PAW files. A threshold shift is the vacuum step of a blank, which is the same stack with a layer of HfO₂, less this stack's. The learned potential is poor for open 4f shells, so it melted Y in place of Ho, and only the DFT relaxation tells the two apart. There Ho is trivalent, with its 4f electrons held in the core, so their levels are left out of the gap.", "check_against_measurements": "This method missed its check: for six elements, differences between mean shifts were 0.32 V off, where 0.25 was allowed and predicting no change gives 0.44. That supports a large change's direction, and not its size. The other quantities are unchecked. Measured with Al alone, in other stacks: +40 mV for each 10¹⁴/cm² (Suarez-Segovia et al., IEEE Electron Device Letters), and +0.12 V for 0.56 nm of its oxide (Zheng et al., IEEE Transactions on Electron Devices, 2022). No measured shift was compared for Ho.", "limits": "There is no silicon channel, gate metal or fixed charge, and the layer was put at the interface by hand. The potentials have no explicit long-range electrostatics. PET-MAD's energies favour large dipoles more than r²SCAN's do, so it probably exaggerates differences between layers. The slab's free faces can set its gap. The melt's height is fixed by an assumed volume for each oxide, which the added thickness mostly repeats.", "note": "This is one small glass. Its step scatters from glass to glass by 0.6 to 1.2 V, depending on the layer, so only the mean of many is a prediction. A state's shares are as our DFT code divides it among the atoms, and another division would give other shares.", "caution": "Some of these results are doubtful; see the notes after them.", "zero_of_the_shifts": "The blank only adds HfO₂ to HfO₂, which should shift nothing, yet its vacuum step lies 0.26 ± 0.05 V from that of the stack with no layer, for an unknown cause. So the zero of these shifts is unsure by about that much, and those from the blank were mostly more negative than the measured ones.", "threshold_shift_of_all_cells_V": {"mean": 0.084, "standard_error": 0.072, "cells": 127, "mean_from_the_stack_with_no_layer": 0.348}, "r2SCAN": {"vacuum_step_hafnia_less_silica_eV": -1.875, "slab_gap_eV": 4.376, "highest_filled_state_shares": {"Si": 0.02, "O": 0.94, "Hf": 0.02, "Al": 0.01, "Ho": 0.0}, "lowest_empty_state_shares": {"Si": 0.0, "O": 0.4, "Hf": 0.57, "Al": 0.01, "Ho": 0.02}, "threshold_shift_V": 0.401, "largest_force_left_eV_per_angstrom": 0.104, "dopants": {"Al": {"effective_coordination_number": 3.95, "oxygen_bond_angstrom": 1.764, "share_of_its_oxygens_on_Si": 0.22, "share_of_its_oxygens_on_Hf": 0.67}, "Ho": {"effective_coordination_number": 5.31, "oxygen_bond_angstrom": 2.27, "share_of_its_oxygens_on_Si": 0.42, "share_of_its_oxygens_on_Hf": 0.58}}, "Si_O_Si_bridges": 44, "oxygens_on_one_Si": 8, "O_O_bonds": 0}, "structure_from_the_learned_potentials": {"cell_angstrom": [10.5, 10.5, 29.0], "elements": "Si Si O O O O O Si O O Si O O O Si O O O Si O O Si Si O O O O Si O O O O Si O Si O Si O Si O O O O O Si O Si Si Si O O Si Si O O O O O O Si O O O O O Si O Si Si O Si O O O O Hf O Hf Hf Hf O O O O O O Hf Hf Hf O O O Hf Hf Hf O O O O O Hf O O O O Hf Hf O O Hf O Hf O O O Hf Hf O O O Hf Hf O O Hf O Hf Hf O Hf O Hf O O O O O O O O O O O O Al Ho O O Al O O O O Al O O O Ho O O Al Al Al O", "tags": "00011101010000001100100100011011000111101101111110000000010110110001011022212212211211211212211211212222111122221212121212111122212211111111222211111111111111111111", "positions_angstrom": [[7.484, 8.54, 6.363], [7.099, 0.85, 6.352], [1.597, 6.34, 6.021], [5.945, 1.406, 12.223], [5.483, 5.044, 12.273], [8.288, 0.381, 11.849], [4.735, 9.194, 9.03], [3.648, 8.447, 11.604], [6.748, 2.186, 5.486], [0.29, 0.42, 11.049], [2.865, 2.581, 6.488], [6.34, 3.605, 7.596], [8.898, 7.745, 6.41], [1.711, 3.65, 6.052], [1.023, 4.974, 6.663], [5.766, 0.5, 7.252], [4.253, 6.975, 11.142], [7.652, 6.678, 11.854], [5.43, 6.338, 6.127], [4.28, 2.982, 5.848], [7.957, 4.179, 11.6], [6.027, 9.98, 8.502], [9.657, 0.68, 8.182], [10.168, 2.834, 11.581], [5.428, 6.012, 7.742], [2.886, 7.628, 7.978], [1.308, 4.886, 8.265], [4.026, 5.388, 11.57], [1.456, 6.402, 10.53], [9.919, 5.189, 6.471], [6.436, 0.238, 9.877], [10.129, 5.178, 12.784], [6.574, 5.019, 8.379], [10.076, 2.051, 8.976], [5.82, 3.424, 6.055], [1.86, 2.451, 10.35], [7.376, 1.207, 12.927], [2.947, 5.369, 12.798], [8.339, 7.887, 12.689], [6.456, 7.503, 5.697], [4.268, 1.609, 10.254], [9.881, 4.977, 10.101], [7.07, 8.876, 7.911], [9.555, 7.612, 13.769], [6.854, 5.315, 11.463], [6.37, 5.135, 9.937], [9.545, 4.311, 11.528], [5.281, 0.588, 10.997], [9.37, 10.125, 10.93], [3.097, 2.569, 8.088], [2.08, 8.963, 5.892], [1.762, 10.338, 6.722], [2.645, 7.499, 6.373], [8.332, 1.097, 7.372], [2.472, 10.2, 8.166], [7.482, 9.965, 5.552], [10.321, 6.966, 8.422], [2.592, 8.855, 10.4], [4.007, 6.961, 5.684], [0.563, 5.836, 9.364], [4.673, 9.724, 11.669], [2.395, 1.121, 5.968], [9.208, 10.077, 9.31], [3.713, 4.259, 10.382], [0.201, 0.15, 7.052], [9.241, 6.435, 7.3], [7.943, 5.784, 7.992], [0.369, 1.94, 10.441], [3.154, 8.936, 8.9], [9.382, 8.598, 11.543], [3.289, 2.794, 9.715], [5.884, 4.93, 5.399], [5.598, 4.108, 21.584], [5.6, 7.609, 21.578], [8.126, 0.615, 21.778], [0.608, 7.772, 19.399], [8.123, 7.613, 21.775], [4.342, 0.608, 23.162], [5.631, 0.63, 19.404], [9.591, 4.111, 23.174], [2.872, 7.605, 21.769], [2.066, 7.389, 17.932], [3.809, 4.992, 19.078], [0.351, 0.621, 21.58], [9.846, 7.626, 17.791], [1.132, 5.856, 19.936], [4.343, 4.106, 23.167], [9.325, 2.151, 14.779], [0.432, 0.607, 19.509], [5.631, 2.36, 23.541], [10.196, 0.138, 17.643], [0.347, 4.109, 21.59], [9.592, 7.612, 23.162], [10.195, 7.883, 15.757], [8.077, 2.64, 18.308], [3.192, 2.354, 23.596], [4.557, 9.522, 18.783], [7.268, 0.638, 18.098], [0.383, 9.363, 23.524], [9.644, 2.201, 19.451], [1.76, 9.359, 22.057], [0.349, 7.607, 21.58], [2.876, 0.612, 21.771], [3.193, 9.356, 23.582], [6.711, 4.17, 17.917], [8.417, 9.386, 18.195], [5.423, 3.972, 19.474], [1.44, 4.23, 17.689], [8.442, 5.866, 23.595], [9.595, 0.612, 23.165], [5.602, 0.619, 21.582], [1.756, 2.359, 22.07], [9.648, 9.353, 19.747], [5.631, 9.36, 23.529], [1.578, 2.294, 19.933], [7.008, 5.861, 22.067], [2.988, 5.686, 17.499], [8.123, 4.112, 21.787], [4.588, 2.193, 18.914], [3.193, 5.861, 23.593], [5.761, 7.687, 19.414], [7.01, 9.363, 22.066], [9.178, 4.54, 18.557], [8.497, 9.002, 16.036], [7.985, 5.799, 17.355], [6.859, 2.407, 20.007], [4.34, 7.606, 23.157], [1.755, 5.856, 22.069], [8.444, 9.362, 23.593], [0.416, 3.971, 19.437], [0.382, 5.863, 23.541], [7.007, 2.362, 22.072], [5.594, 8.886, 15.815], [9.439, 5.892, 15.871], [6.896, 9.331, 19.931], [3.753, 6.856, 15.561], [4.728, 7.075, 17.732], [6.488, 5.866, 19.955], [1.691, 9.434, 19.859], [2.926, 4.464, 15.695], [8.444, 2.361, 23.601], [5.631, 5.86, 23.534], [0.383, 2.358, 23.544], [2.872, 4.108, 21.784], [0.722, 0.274, 16.18], [0.944, 7.247, 12.37], [1.175, 6.411, 14.636], [8.132, 2.57, 13.322], [7.074, 9.436, 14.984], [7.327, 7.601, 18.119], [7.176, 8.641, 13.435], [0.35, 3.56, 14.994], [8.567, 2.641, 16.442], [5.455, 7.14, 16.044], [2.75, 8.248, 12.914], [10.276, 0.497, 14.758], [7.322, 0.577, 14.434], [3.433, 8.899, 16.979], [6.732, 6.048, 15.867], [1.337, 9.119, 16.011], [2.862, 5.79, 14.484], [10.369, 5.2, 14.536], [1.697, 3.267, 16.196], [1.837, 1.566, 16.465]]}, "structure_after_r2SCAN": {"cell_angstrom": [10.5, 10.5, 29.0], "elements": "Si Si O O O O O Si O O Si O O O Si O O O Si O O Si Si O O O O Si O O O O Si O Si O Si O Si O O O O O Si O Si Si Si O O Si Si O O O O O O Si O O O O O Si O Si Si O Si O O O O Hf O Hf Hf Hf O O O O O O Hf Hf Hf O O O Hf Hf Hf O O O O O Hf O O O O Hf Hf O O Hf O Hf O O O Hf Hf O O O Hf Hf O O Hf O Hf Hf O Hf O Hf O O O O O O O O O O O O Al Ho O O Al O O O O Al O O O Ho O O Al Al Al O", "tags": "00011101010000001100100100011011000111101101111110000000010110110001011022212212211211211212211211212222111122221212121212111122212211111111222211111111111111111111", "positions_angstrom": [[7.484, 8.54, 6.363], [7.099, 0.85, 6.352], [1.597, 6.34, 6.021], [6.025, 1.302, 12.268], [5.546, 5.043, 12.257], [8.365, 0.241, 11.846], [4.735, 9.194, 9.03], [3.711, 8.413, 11.576], [6.748, 2.186, 5.486], [0.369, 0.363, 10.995], [2.865, 2.581, 6.488], [6.34, 3.605, 7.596], [8.898, 7.745, 6.41], [1.711, 3.65, 6.052], [1.023, 4.974, 6.663], [5.766, 0.5, 7.252], [4.315, 6.948, 11.066], [7.824, 6.558, 11.765], [5.43, 6.338, 6.127], [4.28, 2.982, 5.848], [7.998, 4.056, 11.651], [6.027, 9.98, 8.502], [9.657, 0.68, 8.182], [10.194, 2.731, 11.576], [5.428, 6.012, 7.742], [2.886, 7.628, 7.978], [1.308, 4.886, 8.265], [4.115, 5.364, 11.482], [1.48, 6.381, 10.496], [9.919, 5.189, 6.471], [6.46, 0.242, 9.864], [10.254, 5.027, 12.76], [6.574, 5.019, 8.379], [10.076, 2.051, 8.976], [5.82, 3.424, 6.055], [1.889, 2.462, 10.346], [7.456, 1.041, 12.951], [3.004, 5.303, 12.686], [8.53, 7.738, 12.627], [6.456, 7.503, 5.697], [4.295, 1.598, 10.298], [9.904, 4.92, 10.104], [7.07, 8.876, 7.911], [9.753, 7.441, 13.699], [6.942, 5.23, 11.456], [6.428, 5.053, 9.942], [9.587, 4.215, 11.517], [5.325, 0.563, 11.008], [9.464, 10.035, 10.903], [3.097, 2.569, 8.088], [2.08, 8.963, 5.892], [1.762, 10.338, 6.722], [2.645, 7.499, 6.373], [8.332, 1.097, 7.372], [2.472, 10.2, 8.166], [7.482, 9.965, 5.552], [10.321, 6.966, 8.422], [2.624, 8.833, 10.408], [4.007, 6.961, 5.684], [0.554, 5.822, 9.358], [4.735, 9.681, 11.652], [2.395, 1.121, 5.968], [9.239, 10.048, 9.292], [3.791, 4.239, 10.311], [0.201, 0.15, 7.052], [9.241, 6.435, 7.3], [7.943, 5.784, 7.992], [0.415, 1.893, 10.411], [3.154, 8.936, 8.9], [9.525, 8.504, 11.499], [3.325, 2.768, 9.704], [5.884, 4.93, 5.399], [5.878, 3.686, 21.47], [5.881, 7.187, 21.463], [8.406, 0.193, 21.664], [0.888, 7.368, 19.29], [8.403, 7.191, 21.661], [4.622, 0.186, 23.047], [5.908, 0.214, 19.291], [9.872, 3.689, 23.059], [3.152, 7.183, 21.654], [2.337, 6.982, 17.832], [4.097, 4.571, 18.943], [0.631, 0.199, 21.466], [10.107, 7.257, 17.709], [1.426, 5.442, 19.823], [4.623, 3.684, 23.053], [9.592, 1.789, 14.633], [0.731, 0.202, 19.397], [5.912, 1.938, 23.427], [10.463, -0.264, 17.557], [0.628, 3.687, 21.476], [9.872, 7.19, 23.048], [10.407, 7.562, 15.688], [8.381, 2.22, 18.206], [3.472, 1.932, 23.482], [4.834, 9.109, 18.669], [7.538, 0.237, 17.989], [0.664, 8.941, 23.41], [9.938, 1.796, 19.367], [2.04, 8.937, 21.943], [0.63, 7.185, 21.465], [3.156, 0.19, 21.657], [3.473, 8.934, 23.468], [6.993, 3.714, 17.796], [8.678, 8.987, 18.136], [5.706, 3.549, 19.356], [1.692, 3.847, 17.56], [8.722, 5.445, 23.481], [9.875, 0.19, 23.05], [5.883, 0.197, 21.468], [2.036, 1.937, 21.956], [9.932, 8.958, 19.676], [5.911, 8.938, 23.415], [1.871, 1.885, 19.815], [7.288, 5.439, 21.952], [3.249, 5.282, 17.389], [8.403, 3.69, 21.673], [4.861, 1.774, 18.837], [3.473, 5.439, 23.478], [6.019, 7.278, 19.301], [7.29, 8.941, 21.951], [9.458, 4.138, 18.454], [8.697, 8.667, 15.99], [8.21, 5.388, 17.279], [7.149, 1.989, 19.897], [4.621, 7.184, 23.042], [2.035, 5.434, 21.955], [8.725, 8.94, 23.479], [0.695, 3.563, 19.322], [0.662, 5.441, 23.427], [7.288, 1.94, 21.958], [5.815, 8.531, 15.776], [9.631, 5.56, 15.783], [7.169, 8.919, 19.826], [3.997, 6.515, 15.463], [4.973, 6.678, 17.634], [6.778, 5.447, 19.828], [1.985, 9.022, 19.741], [3.136, 4.12, 15.54], [8.724, 1.939, 23.486], [5.912, 5.438, 23.419], [0.664, 1.936, 23.43], [3.152, 3.686, 21.67], [0.953, -0.09, 16.067], [1.126, 7.066, 12.407], [1.358, 6.117, 14.621], [8.238, 2.381, 13.377], [7.28, 9.167, 14.972], [7.579, 7.2, 18.026], [7.347, 8.416, 13.411], [0.589, 3.235, 14.84], [8.99, 2.203, 16.373], [5.704, 6.778, 15.954], [2.863, 8.17, 12.907], [10.489, 0.095, 14.643], [7.471, 0.321, 14.423], [3.675, 8.492, 16.886], [6.939, 5.638, 15.81], [1.58, 8.758, 15.961], [3.037, 5.5, 14.41], [10.57, 4.877, 14.473], [1.917, 2.914, 16.048], [2.037, 1.225, 16.338]]}, "notes_on_the_results": {"known_limit": "Where our DFT code holds a lanthanide's 4f shell in the core, it uses pslibrary's PAW files with an added f projector. That projector was set by agreement with VASP, so a repeat in VASP isn't wholly independent. "}, "run_times": ["melt and quench of 2 cells with the learned potential PET-MAD, 64 runs (164 atoms): 3,241 to 6,886 s each on 4 vCPUs (AMD EPYC, Intel Xeon).", "r²SCAN relaxation in our DFT code, 128 runs (164 atoms): 120 to 968 s each on 16 vCPUs (AMD EPYC, Intel Xeon).", "HSE06 single point in our DFT code, 4 runs (164 atoms): 566 to 756 s each on 16 vCPUs (AMD EPYC, Intel Xeon)."]}